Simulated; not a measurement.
{"formula": "Ag6Al", "space_group": "R-3", "property": "optical response and colour of a metal", "method": {"name": "r²SCAN", "program": "dft", "known_error": "In our tests on 21 metals, its reflectance near 633 nm missed the measured one by 4 percentage points in the median, but by 19 to 28 in copper, TiN and AuAl₂, and in an earlier test by 38 in VN."}, "notes": ["The spectrum is that of independent particles, without local fields or spin–orbit coupling. The free electrons' damping isn't calculated, but taken as 0.1 eV. The transitions between bands are smeared by 0.1 eV, and their lifetimes, which would smooth peaks and dips, are left out.", "A reflectance is a flat surface's at normal incidence, and the colour is that of its mirror reflection in daylight. They and ε are means over polarisations. The film is free-standing and has that mean ε, and the sunlight is AM1.5G. The sphere is far smaller than the wavelength, and a value for a range is a mean over photon energy.", "r²SCAN puts the filled d bands of Ag too high, so any transitions from them begin too low, in a true metal by some tenths of an eV.", "The lowest plasmon is taken as the first energy at which ε₁ rises through zero with an ε₂ under 2, or under 5 if that zero is sharp."], "values": {"unscreened_plasma_energy_of_free_electrons_eV": 8.1, "least_unscreened_plasma_energy_over_polarisations_eV": 7.87, "polarisation_of_plasmon_and_onset": "none, as they are those of the mean ε", "lowest_plasmon_eV": null, "interband_onset_eV": null, "reflectance_percent": {"450 nm": 57, "550 nm": 85, "633 nm": 91, "650 nm": 91}, "permittivity_at_633_nm": {"ε1": -17, "ε2": 3.6}, "interband_ε2": {"0.5 eV": 56, "0.75 eV": 46, "1 eV": 19, "1.25 eV": 9.5, "1.5 eV": 5.7, "2 eV": 2.7, "3 eV": 5.5, "5 eV": 3.7}, "plasmonic_quality_−ε1/ε2_at_633_nm": 4.7, "colour_CIELAB": {"L*": 93, "a*": -2, "b*": 21, "C*": 21}, "sunlight_absorbed_by_an_opaque_piece_percent": 15, "daylight_through_a_10_nm_film_percent": 52, "width_of_hyperbolic_range_eV": 0.0, "absorption_of_a_small_sphere_in_water_um2_per_um3": {"400 to 700 nm": 31, "700 to 1350 nm": 1.0}, "mean_interband_ε2_from_800_to_2500_nm": 25}, "structure": {"cell": {"a": 7.629, "c": 7.059}, "sites": [["Ag", "18f", 0.0508, 0.2384, 0.6705], ["Al", "3a", 0, 0, 0]], "relaxed_in": "r²SCAN", "starting_structure": "a calculated one from the Alexandria database"}, "ground_state": {"method": "r²SCAN", "program": "dft", "energy_above_hull_meV_per_atom": 24, "magnetic_order": "none"}, "notes_on_the_results": {"notes": ["The free electrons' plasma energy is 8.10 eV (8.2 across c and 7.9 along c). The mean ε₁ first rises through zero at 7.16 eV, but with an ε₂ of 2.4 that is too damped to count as a plasmon. With such a loss a zero counts only if its width is under a fifth of its energy, and this one's width is more than that energy. The mean ε has no plasmon up to 22 eV.", "Up to 8 eV, the mean ε₂ of the transitions between bands has a local peak of 5.5 at 3.0 eV. It is already over 1 at 0.3 eV, the lowest energy that is looked at, so no onset is given.", "The absorption of a small sphere of it in water has no strong, clear peak between 0.5 and 5 eV, but rises to 113 μm² per μm³ by 5 eV. The sphere's plasmon needs ε₁ near −3.5 and a small ε₂.", "From 7.08 eV to 7.26 eV, ε₁ is negative for one polarisation and positive for another. But to count as hyperbolic it has to be larger in size than ε₂ in both, and no such range is 0.05 eV wide. Within that stretch it comes nearest at 7.19 eV, where ε is 0.05 + 2.4i across c and −0.06 + 2.3i along c."]}, "run_times": {"this_property": ["r²SCAN single point with independent-particle optics (7 atoms, 540 k-points, 97 bands, k·p interpolation between the k-points): 89 s on 4 vCPUs (AMD EPYC)."]}}